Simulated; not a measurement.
{"material": "amorphous Sn₆₁Si₂₇In₁₂ oxide", "family": "amorphous oxide semiconductors", "design": {"base": "Sn", "second": "In", "second_percent": 12, "third": "Si", "third_percent": 27, "fourth": null, "fourth_percent": 0}, "nominal_atomic_percent": {"In": 4.08, "O": 65.99, "Si": 9.18, "Sn": 20.75}, "method": "One cell of this glass, which learned potentials quenched from the melt and DFT then relaxed. One cell's values scatter about the glass's. Springs kept the hot anions from pairing. So fast a quench leaves more disorder than a real glass has, and the composition may really crystallise or unmix. VASP then calculated the cells in r²SCAN+rVV10 at one k-point, without spin. A cell counts as relaxed if no force is over 0.15 eV/Å. A learned potential proposes how the ions follow a strain or a field, and directions in which it slides are pinned. That can leave one cell's modulus a fifth too high. The moduli are Voigt's averages, an upper bound. Neighbours are counted within 1.32 times the cation's usual distance to its three nearest anions, and their means are over the cations. The mean bond length averages each kind of bond's median. The formation energy is from the elements' crystals and molecules, whose runs had their own cutoff and k-meshes, with no correction. The electrons' responses are plain r²SCAN's. ε∞ is from our DFT code, by perturbation theory on a 3×3×3 mesh, with the cells as VASP had relaxed them. The ions' part of κ is VASP's, with Born charges from a finite field at one k-point. The spectrum is VASP's, of independent electrons on a 3×3×3 mesh, with the empty bands raised by HSE06's shift. Tauc's line is fitted where α is 30,000 to 200,000 per cm, and no gap is given where it ends well below the cells' lowest transitions. The index is at 633 nm, from our DFT code's ε∞, with that spectrum's dispersion.", "check_against_measurements": {"summary": "Against measurements on dense films and bulk glasses of oxides and oxynitrides, this method's mean error, and its root-mean-square error in a change, were: density 1% low and 5% (45 cases); Young's modulus 18% low and 21% (29 cases); index 1% high and 3% (34 cases); dielectric constant κ 3% low and 37% (76 cases); Tauc gap 13% low and 23% (31 cases, and 1 with no value). Over amorphous materials of all sorts, they were 1% high and 2% for 50 bond lengths, and 1% high and 13% for 53 coordination numbers. No formation energy or thermal conductivity was compared. Those cases had ε∞ from VASP's finite field at one k-point, so the index and κ with our DFT code's ε∞ haven't been compared with measurements.", "properties": {"density": {"bar": "met", "least_change_taken_as_resolved": "12%"}, "Young's modulus": {"bar": "missed, with an error in a change of 21% (23% among films), against a bar of 11% and 64% for predicting no change", "least_change_taken_as_resolved": "26%"}, "refractive index": {"bar": "missed, with an error in a change of 4.1% among films, against a bar of 3.5% and 19% for predicting no change", "least_change_taken_as_resolved": "7%"}, "dielectric constant κ": {"bar": "missed, with an error in a change of 37% (45% among films), against a bar of 15% and 90% for predicting no change", "least_change_taken_as_resolved": "57%"}, "mean bond length": {"bar": "missed, with an error in a change of 2.7% among films, against a bar of 2% and 22% for predicting no change", "least_change_taken_as_resolved": "4%"}, "mean coordination number": {"bar": "missed, with an error in a change of 13% (15% among films), against a bar of 10% and 69% for predicting no change", "least_change_taken_as_resolved": "17%"}}}, "atoms_in_the_cell": {"In": 4, "O": 66, "Si": 9, "Sn": 21}, "density_g_per_cm3": 5.322, "youngs_modulus_gpa": 92.071, "mean_coordination": 5.324, "mean_bond_length_angstrom": 2.004, "formation_energy_ev_per_atom": -2.016, "static_dielectric_constant": 10.597, "refractive_index": 1.923, "bulk_modulus_gpa": 75.368, "shear_modulus_gpa": 35.51, "electronic_dielectric_constant": 3.564, "hse06_gap_between_levels_at_gamma_ev": 2.754, "failures": [], "structure_from_the_learned_potential": {"cubic_cell_side_angstrom": 11.007, "positions_angstrom": {"In": [[1.425, 6.745, 0.722], [7.883, 3.701, 8.968], [3.055, 1.604, 2.819], [1.492, 0.774, 10.308]], "O": [[6.638, 0.811, 2.552], [8.804, 7.895, 0.457], [5.345, 3.081, 1.558], [10.281, 7.751, 5.766], [0.304, 2.568, 10.999], [7.766, 3.713, 6.574], [3.55, 10.379, 2.726], [0.791, 1.328, 6.834], [1.926, 10.522, 8.391], [2.901, 2.022, 0.805], [9.313, 0.838, 0.446], [6.334, 1.171, 0.03], [9.976, 3.804, 2.123], [9.739, 1.234, 3.384], [6.637, 5.336, 8.13], [1.699, 6.109, 4.065], [0.997, 2.721, 3.039], [5.281, 4.422, 6.195], [3.766, 4.09, 3.707], [2.036, 2.55, 9.215], [7.867, 2.846, 1.419], [0.766, 9.637, 6.24], [0.337, 9.052, 3.53], [2.05, 4.893, 1.615], [3.994, 10.054, 5.602], [1.809, 0.558, 4.463], [4.566, 1.761, 4.323], [4.796, 5.717, 1.55], [7.902, 3.651, 3.961], [10.76, 6.379, 1.975], [5.12, 9.544, 10.958], [6.402, 10.096, 4.578], [8.343, 1.64, 9.075], [3.827, 1.516, 6.721], [7.4, 1.41, 5.161], [4.028, 4.292, 10.434], [2.61, 10.044, 10.9], [6.536, 4.659, 10.754], [4.078, 6.348, 8.168], [10.475, 10.814, 9.336], [4.572, 7.284, 4.307], [1.59, 3.338, 5.461], [2.995, 7.771, 2.009], [10.144, 4.936, 4.587], [8.599, 7.787, 3.489], [6.439, 0.068, 7.385], [9.068, 5.258, 9.794], [7.814, 10.302, 9.937], [9.756, 2.505, 5.75], [0.508, 8.652, 0.852], [1.089, 5.356, 10.182], [7.351, 6.215, 5.689], [1.603, 7.518, 8.462], [4.287, 0.451, 9.335], [3.08, 4.055, 7.338], [9.454, 10.216, 5.029], [0.939, 0.339, 1.507], [3.21, 7.134, 10.524], [5.904, 8.599, 2.147], [7.9, 5.45, 2.039], [6.44, 7.445, 10.795], [8.561, 9.896, 2.043], [10.79, 4.505, 7.683], [3.902, 8.877, 8.765], [5.915, 2.89, 8.676], [10.049, 7.868, 8.732]], "Si": [[6.53, 1.917, 1.409], [6.744, 5.016, 6.525], [3.199, 7.432, 8.895], [10.673, 9.167, 5.066], [8.263, 2.784, 5.301], [8.389, 3.977, 2.447], [9.063, 0.408, 9.955], [3.935, 10.029, 9.922], [5.186, 4.39, 0.626]], "Sn": [[4.696, 7.669, 0.791], [9.926, 8.248, 2.116], [9.077, 6.509, 4.831], [5.478, 0.541, 5.749], [7.204, 9.309, 0.601], [8.089, 10.977, 3.729], [3.693, 3.264, 5.497], [1.246, 3.187, 7.487], [2.04, 3.638, 10.98], [1.867, 9.659, 1.943], [10.541, 1.822, 1.65], [7.897, 6.134, 0.177], [0.516, 4.819, 3.148], [3.49, 5.983, 3.317], [0.38, 9.257, 8.259], [4.695, 4.5, 8.427], [0.287, 1.802, 4.798], [10.811, 6.058, 8.848], [2.382, 0.055, 6.422], [4.797, 9.162, 3.835], [6.206, 0.932, 9.096]]}}, "structure_relaxed_by_dft": {"cubic_cell_side_angstrom": 10.996, "positions_angstrom": {"In": [[1.417, 6.745, 0.706], [7.856, 3.703, 8.96], [3.023, 1.564, 2.773], [1.544, 0.8, 10.281]], "O": [[6.636, 0.801, 2.586], [8.785, 7.894, 0.457], [5.327, 3.058, 1.545], [10.284, 7.727, 5.771], [0.302, 2.554, 10.975], [7.783, 3.734, 6.587], [3.554, 10.349, 2.719], [0.801, 1.325, 6.828], [1.948, 10.52, 8.398], [2.905, 2.021, 0.752], [9.327, 0.788, 0.45], [6.331, 1.105, 0.065], [9.964, 3.795, 2.111], [9.725, 1.23, 3.379], [6.599, 5.331, 8.13], [1.69, 6.097, 4.073], [0.999, 2.709, 3.02], [5.293, 4.387, 6.16], [3.783, 4.116, 3.699], [2.028, 2.594, 9.178], [7.854, 2.828, 1.428], [0.791, 9.609, 6.246], [0.348, 9.036, 3.531], [2.036, 4.891, 1.601], [4.0, 10.045, 5.602], [1.806, 0.528, 4.457], [4.541, 1.745, 4.289], [4.794, 5.711, 1.552], [7.892, 3.649, 3.964], [10.75, 6.377, 1.97], [5.103, 9.54, 10.969], [6.418, 10.073, 4.603], [8.329, 1.645, 9.087], [3.832, 1.527, 6.709], [7.392, 1.42, 5.186], [4.017, 4.302, 10.425], [2.594, 10.02, 10.896], [6.539, 4.64, 10.749], [4.053, 6.329, 8.144], [10.461, 10.805, 9.3], [4.552, 7.291, 4.334], [1.589, 3.317, 5.416], [2.981, 7.755, 2.009], [10.123, 4.93, 4.568], [8.595, 7.796, 3.502], [6.415, 0.069, 7.393], [9.055, 5.271, 9.766], [7.801, 10.28, 9.913], [9.76, 2.504, 5.745], [0.493, 8.659, 0.842], [1.069, 5.363, 10.152], [7.347, 6.228, 5.7], [1.601, 7.536, 8.462], [4.263, 0.461, 9.347], [3.073, 4.061, 7.288], [9.48, 10.217, 5.047], [0.989, 0.368, 1.564], [3.211, 7.128, 10.511], [5.905, 8.578, 2.161], [7.888, 5.448, 2.039], [6.422, 7.435, 10.773], [8.543, 9.882, 2.058], [10.773, 4.526, 7.639], [3.921, 8.867, 8.757], [5.892, 2.88, 8.68], [10.027, 7.878, 8.711]], "Si": [[6.516, 1.896, 1.43], [6.73, 5.022, 6.523], [3.199, 7.43, 8.879], [10.685, 9.145, 5.074], [8.261, 2.794, 5.312], [8.379, 3.973, 2.447], [9.053, 0.396, 9.936], [3.924, 10.015, 9.919], [5.177, 4.382, 0.626]], "Sn": [[4.693, 7.659, 0.794], [9.91, 8.24, 2.11], [9.064, 6.504, 4.832], [5.481, 0.553, 5.743], [7.19, 9.322, 0.602], [8.096, 10.955, 3.751], [3.697, 3.256, 5.463], [1.237, 3.203, 7.441], [2.023, 3.651, 10.953], [1.856, 9.638, 1.951], [10.526, 1.812, 1.639], [7.883, 6.133, 0.174], [0.517, 4.807, 3.139], [3.481, 6.001, 3.321], [0.388, 9.264, 8.262], [4.668, 4.481, 8.414], [0.285, 1.775, 4.778], [10.784, 6.07, 8.816], [2.391, 0.054, 6.42], [4.811, 9.159, 3.845], [6.188, 0.93, 9.106]]}}, "run_times": ["r²SCAN response to a field in our DFT code, 4 runs (97 to 100 atoms): 25 to 38 s each on one H100."]}